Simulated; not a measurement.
{"formula": "BaSrSiO4", "space_group": "P2_12_12_1", "property": "refractive index and optical absorption", "method": {"name": "r²SCAN by independent particles, moved to HSE06's gap, without excitons, local fields, phonons or spin–orbit coupling", "program": "dft", "known_error": "In our tests on 54 crystals with direct gaps over 1.2 eV, it missed the refractive index measured below the gap by 3% on average, while Abbe numbers were about a quarter too high, and absorption near the edge was often only half the measured."}, "notes": ["The onsets share the error of HSE06's gap. In our tests on 19 crystals other than halides to which it gave over 6 eV, HSE06 missed the measured gap, mostly an edge of absorption, by 0.65 eV on average, and was usually too narrow.", "The remaining notes are on the crystal's structure and ground state.", "The gap in r²SCAN is typically 20 to 30% too narrow, by our tests."], "values": {"refractive_index_at_long_wavelengths": 1.77, "electronic_permittivity": 3.14, "refractive_index_at_589_nm": 1.79, "refractive_index_at_589_nm_by_polarisation": {"along a": 1.78, "along b": 1.81, "along c": 1.79}, "birefringence_at_long_wavelengths": 0.023, "birefringence_at_589_nm": 0.024, "abbe_number": 56, "onset_of_direct_absorption_at_1_per_μm_eV": 6.89, "onset_above_band_gap_eV": 0.26, "onset_of_direct_absorption_at_10_per_μm_eV": 7.28, "direct_absorption_at_589_nm_per_μm": 0, "efficiency_of_an_ideal_solar_cell_0.5_μm_thick_by_direct_absorption_percent": 0.0}, "structure": {"cell": {"a": 5.754, "b": 7.335, "c": 9.818}, "sites": [["Ba", "4a", 0.0119, 0.0877, 0.4147], ["Sr", "4a", 0.0152, 0.2508, 0.8031], ["Si", "4a", 0.0152, 0.5261, 0.419], ["O", "4a", 0.0072, 0.4335, 0.5717], ["O", "4a", 0.0622, 0.7434, 0.4304], ["O", "4a", 0.228, 0.9759, 0.1593], ["O", "4a", 0.2345, 0.4371, 0.3357]], "relaxed_in": "r²SCAN", "starting_structure": "a guess, made by putting other elements into another crystal's structure, and relaxing or resizing it with learned potentials"}, "ground_state": {"method": "r²SCAN", "program": "dft", "energy_above_hull_meV_per_atom": 0, "magnetic_order": "none"}, "notes_on_the_results": {"notes": ["Every transition is moved up by 0.91 eV, which makes the least direct gap 6.63 eV, as in HSE06. That is also its band gap.", "The transition across r²SCAN's least direct gap, at Γ, is forbidden or nearly so: its Kane energy 2|p|²/m is under 0.01 eV. The first transition at that point whose mean Kane energy is 1 eV or more lies 0.47 eV higher.", "The polarisations' onsets lie close together: their spread, from where one reaches 1 per μm to where all do, is 0.05 eV.", "Up to 14 eV, the mean ε₂, smoothed, has a peak of 4.4 at 9.2 eV."]}, "run_times": {"this_property": ["HSE06 single point with band energies (28 atoms, 18 k-points, bands at 6 k-points): 30 s on 16 vCPUs (AMD EPYC).", "r²SCAN single point with independent-particle optics, 2 runs (28 atoms, 54 k-points): 80 s (1 k-point for the optics, 100 empty bands) and 18 min (133 empty bands) on 4 vCPUs (AMD EPYC).", "Together these used 84 vCPU-minutes."]}}